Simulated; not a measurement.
{"formula": "Au8ZnGe2", "space_group": "C2/m", "property": "optical response and colour of a metal", "method": {"name": "r²SCAN", "program": "dft", "known_error": "In our tests on 21 metals, its reflectance near 633 nm missed the measured one by 4 percentage points in the median, but by 19 to 28 in copper, TiN and AuAl₂, and in an earlier test by 38 in VN."}, "notes": ["The spectrum is that of independent particles, without local fields or spin–orbit coupling. The free electrons' damping isn't calculated, but taken as 0.1 eV. The transitions between bands are smeared by 0.1 eV, and their lifetimes, which would smooth peaks and dips, are left out.", "A reflectance is a flat surface's at normal incidence, and the colour is that of its mirror reflection in daylight. They and ε are means over polarisations. The film is free-standing and has that mean ε, and the sunlight is AM1.5G. The sphere is far smaller than the wavelength, and a value for a range is a mean over photon energy.", "r²SCAN puts the filled d bands of Au too high, so any transitions from them begin too low, in a true metal by some tenths of an eV.", "The lowest plasmon is taken as the first energy at which ε₁ rises through zero with an ε₂ under 2, or under 5 if that zero is sharp."], "values": {"unscreened_plasma_energy_of_free_electrons_eV": 5.36, "least_unscreened_plasma_energy_over_polarisations_eV": 5.25, "polarisation_of_plasmon_and_onset": "none, as they are those of the mean ε", "lowest_plasmon_eV": null, "interband_onset_eV": null, "reflectance_percent": {"450 nm": 65, "550 nm": 71, "633 nm": 75, "650 nm": 75}, "permittivity_at_633_nm": {"ε1": -18, "ε2": 18}, "interband_ε2": {"0.5 eV": 136, "0.75 eV": 86, "1 eV": 56, "1.25 eV": 42, "1.5 eV": 30, "2 eV": 17, "3 eV": 8.5, "5 eV": 5.0}, "plasmonic_quality_−ε1/ε2_at_633_nm": 1.0, "colour_CIELAB": {"L*": 88, "a*": 0, "b*": 5, "C*": 5}, "sunlight_absorbed_by_an_opaque_piece_percent": 25, "daylight_through_a_10_nm_film_percent": 24, "width_of_hyperbolic_range_eV": 0.0, "absorption_of_a_small_sphere_in_water_um2_per_um3": {"400 to 700 nm": 17, "700 to 1350 nm": 2.7}, "mean_interband_ε2_from_800_to_2500_nm": 65}, "structure": {"cell": {"a": 16.099, "b": 3.842, "c": 6.676, "beta": 93.65}, "sites": [["Au", "4i", 0.069, 0, 0.6432], ["Au", "4i", 0.163, 0, 0.1742], ["Au", "4i", 0.3155, 0, 0.4592], ["Au", "4i", 0.4564, 0, 0.746], ["Zn", "2a", 0, 0, 0], ["Ge", "4i", 0.2205, 0, 0.819]], "relaxed_in": "r²SCAN", "starting_structure": "a calculated one from the Alexandria database"}, "ground_state": {"method": "r²SCAN", "program": "dft", "energy_above_hull_meV_per_atom": 85, "magnetic_order": "none"}, "notes_on_the_results": {"notes": ["The free electrons' plasma energy is 5.36 eV (5.5 nearly perpendicular to the bc plane, 5.4 along b and 5.2 at 7° from c). The mean ε₁ first rises through zero at 9.96 eV, but with an ε₂ of 2.2 that is too damped to count as a plasmon. With such a loss a zero counts only if its width is under a fifth of its energy, and this one's width is more than that energy. The mean ε has no plasmon up to 22 eV.", "The mean ε₂ of the transitions between bands is already over 1 at 0.3 eV, the lowest energy that is looked at, so no onset is given.", "At 633 nm, depending on the polarisation, the reflectance runs from 72 to 77%, a contrast of 5 points.", "The absorption of a small sphere of it in water has no strong, clear peak between 0.5 and 5 eV, but rises to 94 μm² per μm³ by 5 eV. The sphere's plasmon needs ε₁ near −3.5 and a small ε₂."]}, "run_times": {"this_property": ["r²SCAN single point with independent-particle optics (11 atoms, 288 k-points, 144-point k-mesh for the optics, 159 bands, k·p interpolation between the k-points): 39 s on 16 vCPUs (AMD EPYC)."]}}